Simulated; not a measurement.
{"formula": "Fr2Ga2As2O", "space_group": "C2/m", "property": "electric field gradients and quadrupole couplings", "method": {"name": "r²SCAN+rVV10", "program": "dft", "known_error": "In our tests on 74 crystals, 83 quadrupole couplings of various elements lay typically 10% from the measured ones, and within 25% four times in five, though small ones can be far off."}, "notes": ["The gradients are for atoms at rest. Vzz is the tensor's principal value of largest size. A coupling is the size of eQVzz/h, for the isotope's tabulated quadrupole moment Q (Stone, IAEA, INDC(NDS)-0833, 2021).", "We haven't compared a gradient at Fr with measurement, so the known error doesn't cover it.", "The values leave out spin–orbit coupling.", "The remaining notes are on the crystal's structure and ground state.", "Nearly all the compounds of Fr from which the hull is built are copies of like elements' compounds, so a missing competing phase is likelier than usual.", "The gap in r²SCAN+rVV10 is typically 20 to 30% too narrow, by our tests."], "values": {"sites": {"Fr": {"Vzz_1e21_V_per_m2": -14.1, "asymmetry": 0.45}, "Ga": {"Vzz_1e21_V_per_m2": 1.76, "asymmetry": 0.15, "isotope": "69Ga", "quadrupole_coupling_size_MHz": 7.27, "highest_NQR_line_MHz": 3.65}, "As": {"Vzz_1e21_V_per_m2": -9.3, "asymmetry": 0.44, "Vzz_axis": "at 59° to its shortest bond (to Ga)", "isotope": "75As", "quadrupole_coupling_size_MHz": 69.9, "highest_NQR_line_MHz": 36.1}, "O": {"Vzz_1e21_V_per_m2": 11.1, "asymmetry": 0.19, "isotope": "17O", "quadrupole_coupling_size_MHz": 6.88, "highest_NQR_line_MHz": 2.05}}}, "structure": {"cell": {"a": 12.348, "b": 4.112, "c": 8.678, "beta": 121.21}, "sites": [["Fr", "4i", 0.4325, 0, 0.6654], ["Ga", "4i", 0.167, 0, 0.0504], ["As", "4i", 0.207, 0, 0.7898], ["O", "2a", 0, 0, 0]], "relaxed_in": "r²SCAN+rVV10", "starting_structure": "a guess, made by putting other elements into another crystal's structure, with its cell estimated from like compounds, by learned potentials and a fit to DFT's volumes"}, "ground_state": {"method": "r²SCAN+rVV10", "program": "dft", "energy_above_hull_meV_per_atom": 0, "magnetic_order": "none"}, "notes_on_the_results": {"notes": ["By Löwdin's projections, As's p orbital along the axis of Vzz holds 1.49 electrons, and the two across it 1.26 each on average. These counts move charge from anions to cations, so they compare only between sites with like neighbours, and to about 0.03 electron. In our tests such counts followed large changes of a gradient, but not always those of about 10%."]}, "run_times": {"this_property": ["r²SCAN+rVV10 single point with electric field gradients (7 atoms, 200 k-points): 42 s on 4 vCPUs (Intel Xeon).", "r²SCAN+rVV10 single point (7 atoms, 200 k-points): 48 s on 4 vCPUs (Intel Xeon).", "Together these used 6.0 vCPU-minutes."]}}